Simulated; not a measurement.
{"formula": "BaCoP2O7", "space_group": "P-1", "property": "magnetic ground state among collinear orders", "method": {"name": "r²SCAN+U (U = 2.3 eV on Co)", "program": "dft", "known_error": "On oxides and halides with a U in our tests, it told rightly whether a magnet has a net moment or is an antiferromagnet in 158 of 184, missed measured ordered moments by 0.3 μB on average, and gave an order to 10 of 11 that really have none."}, "notes": ["The moments are spins alone, and a site's is that within a sphere whose radius is about 0.4 of its atom's shortest bond.", "A label such as O2 counts that element's sites, in the structure's order.", "In our tests on oxides, the gap in r²SCAN with a U missed measured ones by 0.5 eV on average, and was about as often too wide as too narrow."], "caution": "Some of these results are doubtful; see the notes after them.", "values": {"magnetic_order": "antiferromagnetic", "kind_of_order_is_decided_in_this_method": true, "net_moment_μB_per_formula_unit": 0.0, "site_moments_μB": {"Co": [2.59, -2.59], "O2": [0.05, -0.05]}, "list_of_orders": [{"order": "the ground state's order (spins opposed in none of the Co–Co pairs at 3.28 Å, all at 4.18 Å, all at 6.05 Å, all at 6.13 Å and none at 6.15 Å)", "energy_meV_per_magnetic_atom": -2.7}, {"order": "spins opposed in none of the Co–Co pairs at 3.28 Å, all at 4.18 Å, none at 6.05 Å, all at 6.13 Å and all at 6.15 Å", "energy_meV_per_magnetic_atom": -2.7}, {"order": "spins opposed in none of the Co–Co pairs at 3.28 Å, all at 4.18 Å, none at 6.05 Å, none at 6.13 Å and all at 6.15 Å", "energy_meV_per_magnetic_atom": -2.7}, {"order": "spins opposed in none of the Co–Co pairs at 3.28 Å, all at 4.18 Å, all at 6.05 Å, none at 6.13 Å and none at 6.15 Å", "energy_meV_per_magnetic_atom": -2.7}, {"order": "spins opposed in all of the Co–Co pairs at 3.28 Å, none at 4.18 Å, all at 6.05 Å, none at 6.13 Å and none at 6.15 Å", "energy_meV_per_magnetic_atom": -1.3}, {"order": "parallel spins", "energy_meV_per_magnetic_atom": 0}]}, "structure": {"cell": {"a": 5.338, "b": 7.331, "c": 7.596, "alpha": 102.74, "beta": 91.92, "gamma": 94.05}, "sites": [["Ba", "2i", 0.2033, 0.2762, 0.4316], ["Co", "2i", 0.1973, 0.1158, 0.8959], ["P", "2i", 0.2913, 0.6885, 0.9007], ["P", "2i", 0.2998, 0.7683, 0.2869], ["O", "2i", 0.0727, 0.8867, 0.2997], ["O", "2i", 0.105, 0.8439, 0.9105], ["O", "2i", 0.212, 0.5201, 0.7553], ["O", "2i", 0.2729, 0.6263, 0.0911], ["O", "2i", 0.296, 0.6511, 0.4271], ["O", "2i", 0.4394, 0.2278, 0.106], ["O", "2i", 0.4528, 0.1115, 0.7031]], "relaxed_in": "r²SCAN+U (U = 2.3 eV on Co)", "starting_structure": "a measured one from the Crystallography Open Database"}, "ground_state": {"method": "r²SCAN+U", "program": "dft", "energy_above_hull_meV_per_atom": 0}, "notes_on_the_results": {"notes": ["By their coarse meshes of k-points, the list's energies can be several meV off.", "Spins are parallel out to 3.28 Å, and opposed in all of the Co–Co pairs at 4.18 Å and in all at 5.34 Å. The spins form alternating (1 −1 1) layers, 4.0 Å apart.", "This is the lowest state found from 17 collinear starts. The list's distances and energies, per Co, are from rougher runs with fewer k-points, on the structure relaxed from parallel spins. With the full k-points, and relaxed only where that promised a gain, this state lies 2.6 meV per Co below parallel spins. The list leaves out further states, from −1.3 up.", "The electrons with a U may settle in several states, and this is the lowest that a search found in this cell."]}}